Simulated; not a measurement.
{"formula": "Ti4CuGaC2", "space_group": "P-6m2", "property": "relaxed structure and formation energy", "method": {"name": "r²SCAN", "program": "dft", "known_error": "On alloys and other crystals with few anions or none in our tests, it missed measured formation enthalpies by 0.05 eV per atom and volumes by 1.5% on average. Its competing phases and elements may have used any of our builds. Put on one zero, their energies agreed within 0.13 meV per atom in nine of ten, but about one magnetic run in fifty ended in another state."}, "notes": ["A learned potential took the relaxation's first steps, and DFT finished it. No distortion of lower symmetry was looked for, except any that an order of spins or orbitals brings, so the crystal may be unstable against one.", "The hull is built from a list of measured and predicted phases of these elements, in the same method. Most of those were relaxed by a learned potential and then loosely by DFT, which in a few left the potential's cell as it was.", "In our tests the cohesive energies of 22 transition metals missed by 0.4 eV per atom on average, and a compound carries its elements' errors in proportion.", "The states at the Fermi level are averaged over about 0.1 eV.", "A label such as Ti1 counts that element's sites, in the structure's order.", "Our list of phases has no other structure of this formula, so none was compared."], "caution": "Some of these results are doubtful; see the notes after them.", "values": {"formation_energy_eV_per_atom": -0.653, "energy_above_hull_meV_per_atom": 87, "cohesive_energy_eV_per_atom": 5.74, "band_gap_eV": 0.0, "states_at_fermi_level_per_eV_per_atom": 0.52, "unenhanced_sommerfeld_coefficient_mJ_per_K2_per_mol_of_atoms": 1.22, "density_g_per_cm3": 5.46, "volume_Å3_per_atom": 13.26, "magnetic_order": "ferromagnetic", "kind_of_order_is_decided_in_this_method": false, "net_moment_μB_per_formula_unit": 0.6, "dimensions_of_bonding": 3, "is_polar": false, "nearest_neighbours_Å": {"Ti–C": 2.1, "Ti–Cu": 2.73, "Ti–Ga": 2.81}, "neighbours": {"Ti1": "3 C at 2.10 Å, 3 Ga at 2.81 Å and 9 Ti (3 at 2.92 and 6 at 3.04 Å)", "Ti2": "3 C at 2.12 Å, 3 Cu at 2.73 Å and 9 Ti (3 at 2.92 and 6 at 3.04 Å)", "Cu": "6 Ti at 2.73 Å and 6 Cu at 3.04 Å [anticuboctahedron]", "Ga": "6 Ti at 2.81 Å and 6 Ga at 3.04 Å [anticuboctahedron]", "C": "6 Ti (3 at 2.10 and 3 at 2.12 Å) [CTi₆ octahedron]"}, "lowest_mixture_of_other_formulas": [{"formula": "Ti3GaC", "space_group": "Cmcm", "share_of_atoms": 0.391, "formation_energy_eV_per_atom": -0.757, "structure_is_from": "OQMD"}, {"formula": "Ti3GaC2", "space_group": "P6_3/mmc", "share_of_atoms": 0.281, "formation_energy_eV_per_atom": -0.925, "structure_is_by_analogy": true}, {"formula": "Ti6C5", "space_group": "C2/m", "share_of_atoms": 0.172, "formation_energy_eV_per_atom": -0.984, "structure_is_from": "Alexandria"}, {"formula": "TiCu4", "space_group": "Pnma", "share_of_atoms": 0.156, "formation_energy_eV_per_atom": -0.091, "structure_is_from": "the Materials Project"}], "energy_above_that_mixture_meV_per_atom": 87}, "structure": {"cell": {"a": 3.041, "c": 13.25}, "sites": [["Ti", "2g", 0, 0, 0.3339], ["Ti", "2h", "1/3", "2/3", 0.1579], ["Cu", "1a", 0, 0, 0], ["Ga", "1d", "1/3", "2/3", 0.5], ["C", "2i", "2/3", "1/3", 0.2473]], "relaxed_in": "r²SCAN", "before_relaxation": {"source": "a calculated one from the Open Quantum Materials Database", "space_group": "P-6m2", "cell": {"a": 3.049, "c": 13.369}, "sites": [["Ti", "2g", 0, 0, 0.3351], ["Ti", "2h", "1/3", "2/3", 0.1604], ["Cu", "1a", 0, 0, 0], ["Ga", "1d", "1/3", "2/3", 0.5], ["C", "2i", "2/3", "1/3", 0.2488]]}}, "notes_on_the_results": {"notes": ["Through its 3 C, each Ti shares edges with 3 Ti, and corners with 9 Ti (Ti–C–Ti 92 to 179°). That count leaves out Cu and Ga.", "The formation energy is relative to ω-Ti (lower in r²SCAN than its usual form), fcc Cu, α-Ga and graphite.", "The magnetic order is undecided, since a rougher run with opposed spins, which are slight within the atomic spheres, ended near or below parallel spins and wasn't followed up. DFT often gives a metal weak moments that the real one lacks, so this one's may not be real."]}, "run_times": {"relaxation_and_ground_state": ["The learned potential PET-MAD, first guess at the structure, which DFT may not use (8 atoms): 10 s on 4 vCPUs (AMD EPYC).", "r²SCAN single point, 9 runs: from 8 s (8 atoms, 432 k-points, light settings) to 35 s (16 atoms, 288 k-points, spin-polarised, light settings) on 4 vCPUs (AMD EPYC), summing to 2.9 min.", "r²SCAN single point, 2 runs (16 atoms, 288 k-points, spin-polarised, light settings): 21 to 38 s each on 16 vCPUs (AMD EPYC).", "r²SCAN relaxation, 2 runs (8 atoms): 11 s (1,024 k-points, 4 steps) and 15 s (432 k-points, spin-polarised, 6 steps) on 16 vCPUs (AMD EPYC).", "r²SCAN single point with band energies (8 atoms, 1,024 k-points, bands at 174 k-points, spin-polarised): 16 s on 16 vCPUs (AMD EPYC).", "Together these used 39 vCPU-minutes."]}}